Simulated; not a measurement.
{"material": "amorphous Tb₂O₃ on monolayer WSe₂", "family": "amorphous insulators on monolayer channels", "design": {"channel": "WSe2", "host": "Tb", "guest": null, "share": 0.1, "nitrogen": 0}, "what": "one periodic stack of amorphous Tb₂O₃ and monolayer WSe₂, with two interfaces", "formula": "Tb46W12H8O73Se24", "method": "A stack is periodic, with one perfect trigonal prismatic sheet of 12 formula units between the two faces of a film of the insulator. The film was melted and quenched alone by the learned potential PET-MAD, with every mass set to 25 u, and four hydrogens on each face, which extra anions balance (two H₂O in an oxide). Restraints kept it within 21 Å, the anions apart, and each hydrogen on an anion near its face. That potential, with D3's dispersion, laid the sheet on the film and set the stack's height. Then r²SCAN+rVV10 relaxed its atoms for up to about eight steps at Γ, and r²SCAN at one other k-point lined up the sheet and the film's middle by the potentials at their atoms. The insulator's edges are medians over 6 cells of the glass alone, which PET-MAD quenched and r²SCAN relaxed. They are from PBE0 with 1/ε∞ of exact exchange, in one snapshot of PET-MAD's zero-point and 300 K vibrations. The sheet is cut from the 2H crystal, as r²SCAN+rVV10 relaxes that. Its edges are the free sheet's in HSE06, each moved as spin–orbit coupling moves r²SCAN's. The code is our DFT code, but for the crystal, the spin–orbit shifts and the glass's ε∞, which are VASP's.", "check_against_measurements": {"summary": "This method failed its check, against 20 barriers for holes by photoemission on MoS₂ and WS₂ of one or more layers. A change of insulator was 1.31 eV off (root mean square), where 0.5 was allowed and predicting no change gives 1.28. The values were 1.0 eV off, and the worst, one each of TiO₂ and ZnO, 2.5 eV. Three changes of channel on silica were 0.95 eV off, against 0.57. Six conduction edges by internal photoemission were from 0.4 eV too low to 1.4 eV too high. These figures are from before hydrogen was tethered to the anions in the melt. The channel's gap, which the barrier for electrons subtracts, is unchecked, as are the density, the permittivity and the bonds.", "properties": {}}, "known_limit": "Where our DFT code holds a lanthanide's 4f shell in the core, it uses pslibrary's PAW files with an added f projector. That projector was set by agreement with VASP, so a repeat in VASP isn't wholly independent.", "caveats": ["The barriers rest on the dipoles of the film's faces, which the potential and the assumed amount of hydrogen set, and the standard errors leave that out. The potential feels no long-range field, and nothing keeps a film unpolarised. So a stack's barriers are for the film's middle, between faces whose own can differ by 2 eV. An insulator that is grown on a sheet may meet it quite differently, and its screening of the sheet's gap isn't included.", "A stack has a gap if r²SCAN gives it over 0.3 eV at its one k-point. The others are averaged in, and the mean is unsound if they are the majority.", "The learned potential treated Tb as Y. DFT has Tb with its 4f shell in the core, so the edges leave out any 4f levels.", "By our own rule, a cell is partly crystallised if its cations' strongest Bragg peak is over half a perfect crystal's. Glassy ones have 0.15 to 0.4 of it, and some lie between.", "The hybrid's gaps of these glasses can miss those of real films by about 2 eV either way. Silica's is 9.9 eV against a measured 8.9 (Afanas'ev and Stesmans, 2000).", "The quick quench leaves defects in some films, such as molecules of water, or silicon with under four anions."], "this_stack": {"electron_barrier_ev": 2.83, "hole_barrier_ev": 0.565, "r2scan_gap_at_one_k_point_ev": 1.103}, "mean_of_all_stacks": {"electron_barrier_ev": 2.622, "hole_barrier_ev": 0.774, "percent_with_a_gap": 100.0}, "partly_crystallised": false, "strongest_bragg_peak_of_the_cations": 0.412, "closest_pair_across_without_hydrogen": {"atoms": "Se–O", "angstrom": 2.88}, "hydrogens_on_no_anion": 0, "oxygens_with_two_or_more_hydrogens": 0, "quench_ps": 13.8, "structure_from_learned_potential": {"lattice_angstrom": [[11.424, 0.0, 0.0], [-5.712, 9.894, 0.0], [0.0, 0.0, 25.214]], "sites_fractional": [["W", 0.1439, 0.6417, 0.0654], ["Se", 0.8093, 0.3078, 0.9997], ["Se", 0.8114, 0.308, 0.1312], ["W", 0.3127, 0.9753, 0.0666], ["Se", 0.9773, 0.6419, 0.9998], ["Se", 0.9781, 0.6402, 0.1323], ["W", 0.1456, 0.1422, 0.0666], ["Se", 0.8123, 0.8086, 0.9999], ["Se", 0.8112, 0.8082, 0.1329], ["W", 0.3091, 0.4721, 0.065], ["Se", 0.9792, 0.1402, 0.0005], ["Se", 0.9776, 0.1424, 0.1317], ["W", 0.4774, 0.8108, 0.0661], ["Se", 0.1441, 0.4749, 0.9988], ["Se", 0.1411, 0.4717, 0.129], ["W", 0.4783, 0.3081, 0.0657], ["Se", 0.1442, 0.973, 0.0024], ["Se", 0.1447, 0.9748, 0.1324], ["W", 0.6478, 0.6415, 0.0661], ["Se", 0.3115, 0.3067, 0.9993], ["Se", 0.3121, 0.3092, 0.1321], ["W", 0.8109, 0.9741, 0.0663], ["Se", 0.4792, 0.6425, 0.0014], ["Se", 0.4775, 0.6412, 0.1295], ["W", 0.6432, 0.1414, 0.0657], ["Se", 0.3113, 0.809, 0.9996], ["Se", 0.3097, 0.8072, 0.1322], ["W", 0.811, 0.4753, 0.0658], ["Se", 0.477, 0.1411, 0.9995], ["Se", 0.4786, 0.1425, 0.1323], ["W", 0.9765, 0.8065, 0.0669], ["Se", 0.6446, 0.4748, 0.9995], ["Se", 0.6448, 0.4741, 0.132], ["W", 0.9761, 0.3067, 0.0645], ["Se", 0.6441, 0.9748, 0.0002], ["Se", 0.6446, 0.9761, 0.1322], ["O", 0.8032, 0.1881, 0.4724], ["Tb", 0.5736, 0.5743, 0.8013], ["O", 0.6415, 0.5612, 0.6203], ["O", 0.7334, 0.8457, 0.6456], ["O", 0.1153, 0.5606, 0.324], ["O", 0.7946, 0.1263, 0.6347], ["O", 0.3216, 0.4314, 0.7855], ["O", 0.7383, 0.7861, 0.8252], ["O", 0.3656, 0.9975, 0.2818], ["O", 0.0352, 0.4353, 0.5402], ["Tb", 0.975, 0.9912, 0.5081], ["Tb", 0.6082, 0.921, 0.6086], ["Tb", 0.1513, 0.2638, 0.7338], ["O", 0.8199, 0.4954, 0.4405], ["Tb", 0.0744, 0.4894, 0.6823], ["O", 0.8864, 0.6298, 0.5811], ["O", 0.4355, 0.9879, 0.455], ["O", 0.0791, 0.1064, 0.3121], ["O", 0.4264, 0.715, 0.6245], ["Tb", 0.3156, 0.2533, 0.8329], ["O", 0.9433, 0.8559, 0.3628], ["O", 0.99, 0.3033, 0.3777], ["O", 0.2191, 0.4089, 0.6598], ["Tb", 0.9497, 0.5675, 0.5109], ["Tb", 0.7689, 0.7353, 0.5679], ["O", 0.2592, 0.8455, 0.3645], ["O", 0.1832, 0.0606, 0.8826], ["Tb", 0.3658, 0.1454, 0.6769], ["Tb", 0.0799, 0.7968, 0.6016], ["O", 0.5821, 0.0549, 0.5506], ["Tb", 0.457, 0.5472, 0.6516], ["O", 0.3035, 0.9612, 0.6245], ["O", 0.5141, 0.4047, 0.8576], ["Tb", 0.2694, 0.9396, 0.8356], ["O", 0.5821, 0.5889, 0.3937], ["Tb", 0.2421, 0.7475, 0.2833], ["O", 0.9256, 0.9788, 0.738], ["O", 0.7119, 0.4976, 0.7737], ["O", 0.4184, 0.3075, 0.6195], ["O", 0.3025, 0.9377, 0.744], ["O", 0.3452, 0.4742, 0.5514], ["O", 0.6053, 0.6252, 0.7161], ["Tb", 0.7974, 0.692, 0.4242], ["O", 0.8051, 0.5686, 0.3396], ["Tb", 0.2263, 0.4688, 0.3603], ["O", 0.6089, 0.9785, 0.3818], ["O", 0.4764, 0.2515, 0.4948], ["Tb", 0.1527, 0.9582, 0.3322], ["O", 0.6099, 0.277, 0.3719], ["Tb", 0.576, 0.7825, 0.3573], ["O", 0.5532, 0.1807, 0.7009], ["O", 0.264, 0.3912, 0.4392], ["Tb", 0.7624, 0.2423, 0.6969], ["O", 0.1893, 0.7674, 0.5238], ["O", 0.8583, 0.3583, 0.8693], ["O", 0.0616, 0.8669, 0.8088], ["O", 0.3919, 0.8444, 0.8441], ["Tb", 0.5297, 0.0403, 0.7692], ["Tb", 0.6291, 0.9575, 0.4736], ["O", 0.0489, 0.1255, 0.4393], ["O", 0.1443, 0.1277, 0.6623], ["O", 0.6296, 0.5955, 0.2696], ["Tb", 0.9279, 0.0325, 0.6392], ["O", 0.3116, 0.1206, 0.3799], ["O", 0.7727, 0.8936, 0.3014], ["Tb", 0.3091, 0.6188, 0.8081], ["Tb", 0.666, 0.2817, 0.4567], ["O", 0.0865, 0.5439, 0.4378], ["Tb", 0.9068, 0.0461, 0.3716], ["O", 0.5527, 0.9308, 0.6967], ["Tb", 0.2799, 0.2055, 0.4481], ["O", 0.4523, 0.14, 0.8294], ["Tb", 0.9469, 0.9607, 0.8317], ["O", 0.0675, 0.7934, 0.2716], ["O", 0.0063, 0.1757, 0.5589], ["O", 0.2102, 0.6335, 0.7381], ["O", 0.4492, 0.7465, 0.2874], ["O", 0.2669, 0.1601, 0.7545], ["O", 0.8626, 0.4418, 0.6714], ["O", 0.1641, 0.6618, 0.6289], ["O", 0.4572, 0.6268, 0.8755], ["O", 0.6348, 0.5827, 0.5056], ["Tb", 0.0431, 0.3224, 0.463], ["Tb", 0.6881, 0.8507, 0.7324], ["Tb", 0.5738, 0.447, 0.3363], ["O", 0.9247, 0.7803, 0.4913], ["Tb", 0.2189, 0.2695, 0.5881], ["Tb", 0.9341, 0.4743, 0.3703], ["Tb", 0.0929, 0.931, 0.7287], ["O", 0.2392, 0.5794, 0.2286], ["O", 0.5031, 0.7342, 0.7819], ["Tb", 0.7815, 0.5785, 0.69], ["O", 0.7203, 0.235, 0.782], ["Tb", 0.8551, 0.7342, 0.2879], ["O", 0.9849, 0.7544, 0.6833], ["Tb", 0.4353, 0.5782, 0.2476], ["Tb", 0.8335, 0.2339, 0.5587], ["O", 0.0669, 0.1876, 0.8186], ["Tb", 0.3748, 0.0264, 0.533], ["Tb", 0.453, 0.574, 0.4705], ["O", 0.7508, 0.8737, 0.4254], ["O", 0.8206, 0.0327, 0.8862], ["O", 0.3786, 0.6586, 0.3993], ["Tb", 0.5886, 0.4087, 0.559], ["Tb", 0.602, 0.8542, 0.8584], ["Tb", 0.6616, 0.3467, 0.8331], ["O", 0.2091, 0.095, 0.5238], ["O", 0.9718, 0.2951, 0.7344], ["O", 0.7451, 0.9208, 0.5397], ["Tb", 0.262, 0.6203, 0.562], ["O", 0.9738, 0.9113, 0.589], ["O", 0.4307, 0.7446, 0.501], ["O", 0.7012, 0.0042, 0.7956], ["Tb", 0.4639, 0.0512, 0.3667], ["Tb", 0.8808, 0.208, 0.8171], ["O", 0.359, 0.4293, 0.3092], ["O", 0.7488, 0.3644, 0.5383], ["Tb", 0.3276, 0.807, 0.683], ["Tb", 0.2754, 0.7562, 0.4399], ["H", 0.1503, 0.197, 0.3043], ["H", 0.1493, 0.5034, 0.2315], ["H", 0.7394, 0.9215, 0.2717], ["H", 0.3961, 0.0484, 0.2494], ["H", 0.4512, 0.5703, 0.9048], ["H", 0.8544, 0.061, 0.9217], ["H", 0.1885, 0.0681, 0.9207], ["H", 0.8905, 0.3831, 0.9051]]}, "structure_after_r2scan": {"lattice_angstrom": [[11.424, 0.0, 0.0], [-5.712, 9.894, 0.0], [0.0, 0.0, 25.214]], "sites_fractional": [["W", 0.1457, 0.5768, 0.0654], ["Se", 0.8107, 0.243, 0.9991], ["Se", 0.811, 0.2424, 0.1317], ["W", 0.3114, 0.9103, 0.0647], ["Se", 0.9781, 0.577, 0.9997], ["Se", 0.979, 0.5767, 0.132], ["W", 0.146, 0.076, 0.0655], ["Se", 0.8118, 0.7429, 0.9991], ["Se", 0.8122, 0.7436, 0.1324], ["W", 0.3086, 0.408, 0.0653], ["Se", 0.9788, 0.0756, 0.0], ["Se", 0.9782, 0.0763, 0.1316], ["W", 0.4769, 0.7441, 0.065], ["Se", 0.144, 0.4097, 0.9984], ["Se", 0.1426, 0.4087, 0.1314], ["W", 0.4793, 0.2447, 0.0652], ["Se", 0.1439, 0.9084, 0.999], ["Se", 0.1459, 0.9102, 0.1321], ["W", 0.647, 0.5763, 0.0656], ["Se", 0.3125, 0.2443, 0.9992], ["Se", 0.3117, 0.2431, 0.1318], ["W", 0.8105, 0.9086, 0.0655], ["Se", 0.4783, 0.5754, 0.0001], ["Se", 0.4777, 0.576, 0.13], ["W", 0.6444, 0.0764, 0.0651], ["Se", 0.311, 0.7431, 0.9982], ["Se", 0.3111, 0.7451, 0.1312], ["W", 0.811, 0.4094, 0.0656], ["Se", 0.4784, 0.0776, 0.9985], ["Se", 0.4778, 0.0769, 0.1312], ["W", 0.9784, 0.744, 0.0659], ["Se", 0.6461, 0.4107, 0.9986], ["Se", 0.6453, 0.4096, 0.1322], ["W", 0.9777, 0.2431, 0.0651], ["Se", 0.6436, 0.9087, 0.9989], ["Se", 0.644, 0.9098, 0.1316], ["O", 0.8053, 0.205, 0.472], ["Tb", 0.5717, 0.5954, 0.8006], ["O", 0.6395, 0.5796, 0.6207], ["O", 0.7345, 0.8651, 0.6452], ["O", 0.1095, 0.572, 0.3226], ["O", 0.795, 0.1451, 0.6349], ["O", 0.3232, 0.454, 0.7859], ["O", 0.735, 0.8056, 0.8255], ["O", 0.3653, 0.012, 0.2797], ["O", 0.0395, 0.4565, 0.5408], ["Tb", 0.9716, 0.0054, 0.506], ["Tb", 0.6079, 0.9413, 0.6082], ["Tb", 0.1484, 0.2828, 0.7345], ["O", 0.8186, 0.5097, 0.4401], ["Tb", 0.0725, 0.5091, 0.6824], ["O", 0.8839, 0.6457, 0.5824], ["O", 0.4401, 0.0088, 0.4528], ["O", 0.0785, 0.1267, 0.3109], ["O", 0.4271, 0.7349, 0.626], ["Tb", 0.3099, 0.2734, 0.8349], ["O", 0.9454, 0.8722, 0.3616], ["O", 0.9882, 0.3135, 0.3776], ["O", 0.2138, 0.4262, 0.6592], ["Tb", 0.9482, 0.5846, 0.5107], ["Tb", 0.7683, 0.7539, 0.5689], ["O", 0.2593, 0.8626, 0.363], ["O", 0.1716, 0.0723, 0.8844], ["Tb", 0.3645, 0.1632, 0.6779], ["Tb", 0.0817, 0.8168, 0.6002], ["O", 0.5865, 0.0791, 0.5491], ["Tb", 0.4533, 0.5636, 0.6516], ["O", 0.3075, 0.9808, 0.625], ["O", 0.5094, 0.4318, 0.8625], ["Tb", 0.2667, 0.9619, 0.835], ["O", 0.5825, 0.6047, 0.3932], ["Tb", 0.2378, 0.7608, 0.2831], ["O", 0.9289, 0.0042, 0.7387], ["O", 0.7073, 0.5163, 0.7745], ["O", 0.4197, 0.3236, 0.6193], ["O", 0.3023, 0.9591, 0.7449], ["O", 0.353, 0.4964, 0.5534], ["O", 0.6046, 0.6465, 0.7158], ["Tb", 0.7999, 0.7078, 0.4234], ["O", 0.8038, 0.5844, 0.3401], ["Tb", 0.2223, 0.4848, 0.3623], ["O", 0.6181, 0.9973, 0.3802], ["O", 0.4762, 0.2686, 0.4946], ["Tb", 0.1554, 0.9799, 0.3304], ["O", 0.6212, 0.2945, 0.3695], ["Tb", 0.5773, 0.7966, 0.3574], ["O", 0.5532, 0.2048, 0.7048], ["O", 0.2652, 0.409, 0.4412], ["Tb", 0.7617, 0.2576, 0.699], ["O", 0.1934, 0.7867, 0.5237], ["O", 0.8482, 0.3766, 0.8757], ["O", 0.0574, 0.8848, 0.8078], ["O", 0.3913, 0.8663, 0.8451], ["Tb", 0.5302, 0.0625, 0.7713], ["Tb", 0.632, 0.9759, 0.4732], ["O", 0.0524, 0.1419, 0.4372], ["O", 0.1464, 0.1489, 0.6627], ["O", 0.6272, 0.6055, 0.2678], ["Tb", 0.9294, 0.0539, 0.638], ["O", 0.3201, 0.1439, 0.3774], ["O", 0.7722, 0.9062, 0.3001], ["Tb", 0.3078, 0.6407, 0.8097], ["Tb", 0.6646, 0.2935, 0.4568], ["O", 0.0877, 0.5558, 0.4359], ["Tb", 0.9048, 0.0674, 0.371], ["O", 0.5581, 0.9577, 0.697], ["Tb", 0.2811, 0.2226, 0.4473], ["O", 0.4488, 0.1648, 0.8316], ["Tb", 0.9455, 0.983, 0.8301], ["O", 0.0682, 0.8113, 0.269], ["O", 0.0078, 0.1959, 0.5557], ["O", 0.2094, 0.6531, 0.739], ["O", 0.4464, 0.7607, 0.287], ["O", 0.2622, 0.1762, 0.7575], ["O", 0.858, 0.4558, 0.6705], ["O", 0.1656, 0.6827, 0.6293], ["O", 0.4533, 0.651, 0.8812], ["O", 0.6392, 0.6019, 0.505], ["Tb", 0.0436, 0.3371, 0.4648], ["Tb", 0.6885, 0.8725, 0.7318], ["Tb", 0.574, 0.4596, 0.3363], ["O", 0.9291, 0.794, 0.4918], ["Tb", 0.2211, 0.2871, 0.5869], ["Tb", 0.9254, 0.4797, 0.3699], ["Tb", 0.092, 0.9496, 0.7276], ["O", 0.2297, 0.5819, 0.226], ["O", 0.5014, 0.7578, 0.7816], ["Tb", 0.7795, 0.5958, 0.6892], ["O", 0.7184, 0.257, 0.7856], ["Tb", 0.8552, 0.7502, 0.2879], ["O", 0.9842, 0.7703, 0.6828], ["Tb", 0.4312, 0.5895, 0.2489], ["Tb", 0.8351, 0.254, 0.5593], ["O", 0.0693, 0.2141, 0.8216], ["Tb", 0.3761, 0.0452, 0.5327], ["Tb", 0.4555, 0.5931, 0.4715], ["O", 0.7551, 0.8903, 0.4267], ["O", 0.8174, 0.0537, 0.8884], ["O", 0.3794, 0.6767, 0.3998], ["Tb", 0.5914, 0.428, 0.5589], ["Tb", 0.6005, 0.8747, 0.8591], ["Tb", 0.6574, 0.3693, 0.8359], ["O", 0.2088, 0.1109, 0.5234], ["O", 0.9693, 0.3162, 0.7375], ["O", 0.7482, 0.9426, 0.5401], ["Tb", 0.2622, 0.6387, 0.5624], ["O", 0.9751, 0.9313, 0.5883], ["O", 0.4335, 0.7657, 0.5013], ["O", 0.7054, 0.0274, 0.7965], ["Tb", 0.4693, 0.0681, 0.3643], ["Tb", 0.8793, 0.2316, 0.8207], ["O", 0.3574, 0.4458, 0.311], ["O", 0.7522, 0.3848, 0.5367], ["Tb", 0.3296, 0.8272, 0.6839], ["Tb", 0.2751, 0.7737, 0.4397], ["H", 0.1507, 0.2184, 0.3054], ["H", 0.1438, 0.5083, 0.2376], ["H", 0.7349, 0.9303, 0.2706], ["H", 0.3991, 0.0619, 0.2472], ["H", 0.4623, 0.5754, 0.8934], ["H", 0.8583, 0.0853, 0.9226], ["H", 0.1773, 0.0904, 0.9219], ["H", 0.8977, 0.4258, 0.9066]]}, "definitions": "The barrier for holes is the channel's valence edge less the insulator's, and that for electrons is the insulator's conduction edge less the channel's. By our own rule, the glass's valence edge passes over one filled level for every 20 anions, which in oxides usually puts it 0.2 to 0.7 eV under the highest, and with nitrogen can put it further. Its conduction edge passes over up to as many empty levels that are spread over fewer than ten atoms.", "run_times": ["r²SCAN and HSE06 on the channel in our DFT code, 2 runs (3 to 12 atoms): 24 to 45 s each on 16 vCPUs (AMD EPYC, Intel Xeon).", "melt, quench and vibrations of the glass with PET-MAD, 6 runs (95 atoms): 2,027 to 2,539 s each on 4 vCPUs (AMD EPYC).", "r²SCAN relaxation of the glass in our DFT code, 6 runs (95 atoms): 109 to 561 s each on 16 vCPUs (AMD EPYC, Intel Xeon).", "levels of the glass in our DFT code, once with HSE06 and twice with dielectric-dependent PBE0, 6 runs (95 atoms): 208 to 405 s each on 16 vCPUs (AMD EPYC).", "melt and quench of the film with PET-MAD, 16 runs (127 atoms): 1,798 to 2,448 s each on 4 vCPUs (AMD EPYC).", "relaxation of the sheet on the film with PET-MAD and D3, 16 runs (163 atoms): 345 to 627 s each on 4 vCPUs (AMD EPYC).", "r²SCAN+rVV10 relaxation of the stack in our DFT code, 16 runs (163 atoms): 105 to 261 s each on 16 vCPUs (AMD EPYC, Intel Xeon)."]}